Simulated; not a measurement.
{"film": "amorphous In–Ga–Zn oxide (In:Ga:Zn = 2:1:3)", "defect": "one added H", "method": "Plane-wave PAW DFT in VASP 6.6.1, with the potentials In_d, Ga_d_GW, Zn, O and H, at 450 eV, in a periodic amorphous cell of about 72 metal atoms, made self-consistent at the one k-point (¼, ¼, ¼). Each run begins with a rough one in PBEsol, which in a charged cell gives a BRMIX warning, as it starts from neutral atoms. Every run is a single point at a structure that r²SCAN relaxed in our DFT code, in a cell that a learned potential had quenched. A defect's structure is a minimum from a search about one site. It needn't be the lowest there, nor its charge the stable one. The cell has one defect for about 100 O, and a uniform background cancels any charge. Its O are matched to the perfect film's by the least movement, which also names any vacant site, and a distance from the defect is from the nearest of that site and its H. The O K edge is the absorption of X-rays by one O's 1s electron, in the dipole approximation, as the mean of three polarisations. The cell is made self-consistent, without spin, with a whole 1s electron or half of one taken from that O and from the cell, in the meta-GGA r²SCAN or LAK. With that density held, the empty levels are found at four special k-points. A line's energy is its level, plus the cost in total energy of the whole hole in the same functional, plus one constant for each method, which puts crystalline ZnO's highest peak at 537.6 eV, the median of seven published spectra, which span 1.1 eV. Lines are Gaussians, 1 eV wide at half height, and there are no vibrations or excitations of a second electron. Everything is for 528 to 548 eV. The edge is where the cross-section first reaches 0.25 Mb, the mean energy is weighted by it, and a peak is a maximum that stands out by 3% of the highest. An initial-state shift is the depth of r²SCAN's 1s level with no hole, less the mean in the perfect cell. For that, the levels of the half of the atoms that lie furthest from the defect are aligned with the perfect cell's. The O is the hydroxyl's, or at a vacancy the one within 4 Å whose level the vacancy changes most, up or down. It's compared with the O at the same site of the perfect film. A film's spectrum would be the mean over all its O. The initial-state shifts aren't corrected for the charged defect's periodic images or background. In, Ga and Zn count as bonded to O within 2.65, 2.35 and 2.5 Å, and to H within 2.45, 2.2 and 2.25, and H to O within 1.3.", "film's_making": "The film is modelled by 7 cubic, periodic and stoichiometric cells of 162 atoms, with no surface and no hydrogen of their own. A learned potential cooled each from a melt, at 10 K/ps from 1,900 to 700 K, at no pressure. 3 more of this film's cells were dropped for beginning to crystallise. r²SCAN relaxed the cells to zero pressure, though a cube keeps a shear stress of about 1 GPa, and aged them: it put a vacancy (neutral, and +2) or a proton at each O, or a hydride beside each metal atom, relaxed, undid that and relaxed again, and kept any form that was over 0.04 eV lower with no O–O or metal–metal bond. A wider search can still find lower ones. A sputtered or ALD film isn't made so, and its structure may differ.", "known_errors": "At three sites in r²SCAN with a whole hole, a 3×3×3 mesh in place of the four k-points changed the cross-section by 1% on average, and moved the edge and peaks by at most 0.1 eV, though a faint peak can come or go. No larger cell was tried, and no second code has repeated a spectrum.", "lab_check": "Six measured peaks of crystalline β-Ga₂O₃, In₂O₃ and Mg(OH)₂ were compared with our nearest ones. On the scale that we had fixed beforehand, from the highest peaks of ZnO and MgO, r²SCAN's with a whole hole were 1.0 eV off on average, or 30% of the peaks' spacing, which misses our bar of 15%. That matched different peaks of MgO, so after seeing the spectra we set the scale here on ZnO alone. On it the miss is 0.5 eV (15%) with a whole hole in either functional, which is no fresh test. Half a hole does as well on the oxides, but gives no separate first peak in the hydroxide. The heights weren't checked, and we found no measured spectrum of a film like these or of a defect.", "series": "O K edges: added H atoms in amorphous In–Ga–Zn oxide (In:Ga:Zn = 2:1:3)", "cell": {"name": "cell 3, site 74", "atoms_with_no_defect": "In24 Ga12 Zn36 O90", "side_Å": 12.69, "film's_density_g/cm³": 6.06}, "charge": "+1", "hydrogen_is": "a hydroxyl", "atoms_within_4_Å_of_the_defect_or_described_below,_by_their_numbers_in_this_cell,_xyz_in_Å": "H 162: 0.00 0.00 0.00; O 91: -0.02 -0.01 0.97; O 132: 0.51 -0.52 -1.98; Ga 26: -0.60 1.84 1.59; In 18: 1.47 -1.94 -0.63; O 87: -0.46 -2.64 -0.04; O 74: 0.18 2.82 0.11; Ga 30: -1.03 0.19 -2.64; Zn 55: 1.64 -0.15 2.35; In 20: -0.64 -2.07 1.94; O 104: -2.48 -0.26 -1.53; O 138: -2.38 1.31 1.48; Zn 65: -1.88 -2.13 -1.23; O 109: 2.38 -1.93 1.23; O 106: 2.92 1.13 1.11; O 118: 0.47 1.45 3.08; Zn 62: -3.31 0.94 -0.18; Zn 51: 3.37 0.63 -0.67; O 116: -0.94 2.00 -2.87; O 94: 2.47 2.21 -1.48; O 97: 3.11 -1.08 -1.55; In 9: 2.21 3.00 0.62; Zn 66: 1.99 -0.78 -3.26; In 0: 0.73 3.05 -2.33; O 101: 0.74 -1.70 3.45", "O": "atom 91", "is": "a hydroxyl's O", "neighbours_(and_how_many_O_each_metal_has)": "Ga at 2.04 Å (5 O), Zn at 2.17 Å (6 O), In at 2.36 Å (5 O); H at 0.972 Å", "from_the_defect_Å": 0.97, "in_the_perfect_film": "Ga at 1.98 Å (5 O), Zn at 2.02 Å (6 O), In at 2.22 Å (5 O), In at 2.30 Å (6 O)", "moved_from_there_Å": 0.24, "initial-state_shift_in_r²SCAN_eV": 0.95, "of_which_the_change_from_the_perfect_film_eV": 1.25, "absorption_in_the_perfect_film": {"cross-section_in_Mb_at_every_0.5_eV_from_528_eV": {"r²SCAN, whole hole": "0.00 0.00 0.00 0.00 0.00 0.02 0.09 0.20 0.35 0.63 0.86 0.81 0.72 0.78 0.96 1.00 0.82 0.67 0.65 0.63 0.56 0.58 0.70 0.72 0.63 0.56 0.55 0.56 0.54 0.49 0.46 0.48 0.49 0.43 0.35 0.32 0.33 0.30 0.26 0.25 0.27", "r²SCAN, half a hole": "0.00 0.00 0.00 0.01 0.02 0.07 0.14 0.23 0.41 0.67 0.78 0.75 0.74 0.86 1.03 1.05 0.94 0.87 0.83 0.72 0.66 0.71 0.82 0.86 0.81 0.76 0.74 0.71 0.64 0.60 0.60 0.64 0.63 0.51 0.43 0.42 0.39 0.33 0.31 0.31 0.32", "LAK, whole hole": "0.00 0.00 0.00 0.00 0.01 0.03 0.10 0.22 0.37 0.65 0.83 0.76 0.70 0.78 0.95 0.98 0.81 0.66 0.64 0.61 0.53 0.55 0.65 0.67 0.59 0.54 0.54 0.55 0.53 0.49 0.45 0.46 0.48 0.43 0.35 0.32 0.32 0.29 0.26 0.25 0.27"}, "peaks_in_eV_(and_Mb)": {"r²SCAN, whole hole": "533.1 (0.87), 535.3 (1.01), 539.3 (0.73)", "r²SCAN, half a hole": "533.0 (0.78), 535.3 (1.07), 539.4 (0.86), 543.7 (0.65)", "LAK, whole hole": "533.0 (0.83), 535.3 (0.99), 539.3 (0.68)"}, "edge_eV": {"r²SCAN, whole hole": 531.69, "r²SCAN, half a hole": 531.58, "LAK, whole hole": 531.63}, "mean_energy_eV": {"r²SCAN, whole hole": 538.5, "r²SCAN, half a hole": 538.74, "LAK, whole hole": 538.47}}, "absorption_with_the_defect": {"cross-section_in_Mb_at_every_0.5_eV_from_528_eV": {"r²SCAN, whole hole": "0.00 0.00 0.00 0.00 0.00 0.00 0.00 0.00 0.02 0.06 0.14 0.26 0.50 0.92 1.07 0.92 1.00 1.24 1.35 1.19 0.89 0.75 0.66 0.57 0.61 0.67 0.66 0.63 0.63 0.59 0.52 0.49 0.48 0.43 0.39 0.37 0.34 0.29 0.29 0.32 0.33", "r²SCAN, half a hole": "0.00 0.00 0.00 0.00 0.00 0.00 0.00 0.01 0.03 0.07 0.14 0.23 0.42 0.64 0.64 0.58 0.68 0.99 1.30 1.27 1.15 1.12 0.93 0.77 0.80 0.83 0.82 0.87 0.90 0.81 0.72 0.69 0.62 0.55 0.53 0.49 0.39 0.34 0.36 0.37 0.34", "LAK, whole hole": "0.00 0.00 0.00 0.00 0.00 0.00 0.00 0.00 0.02 0.06 0.15 0.27 0.51 0.96 1.12 0.95 0.97 1.16 1.27 1.19 0.91 0.73 0.64 0.56 0.59 0.65 0.62 0.58 0.57 0.56 0.52 0.48 0.48 0.45 0.40 0.37 0.35 0.31 0.28 0.31 0.32"}, "peaks_in_eV_(and_Mb)": {"r²SCAN, whole hole": "534.9 (1.08), 537.0 (1.35), 540.6 (0.67)", "r²SCAN, half a hole": "534.7 (0.67), 537.2 (1.33), 541.9 (0.91)", "LAK, whole hole": "534.9 (1.13), 537.1 (1.27), 540.6 (0.65)"}, "edge_eV": {"r²SCAN, whole hole": 533.45, "r²SCAN, half a hole": 533.58, "LAK, whole hole": 533.42}, "mean_energy_eV": {"r²SCAN, whole hole": 539.25, "r²SCAN, half a hole": 539.95, "LAK, whole hole": 539.22}}, "change_from_the_perfect_film_eV": {"edge": {"r²SCAN, whole hole": 1.77, "r²SCAN, half a hole": 2.0, "LAK, whole hole": 1.79}, "mean energy": {"r²SCAN, whole hole": 0.75, "r²SCAN, half a hole": 1.2, "LAK, whole hole": 0.75}}, "run_times": ["r²SCAN ground state, with core levels and field gradients, in VASP, 2 runs (162 to 163 atoms): 406 to 637 s each on 16 vCPUs (AMD EPYC, Intel Xeon).", "r²SCAN single point with a core hole, and its absorption at that density, in VASP, 2 runs (162 to 163 atoms): 2,072 to 2,399 s each on 16 vCPUs (AMD EPYC, Intel Xeon).", "r²SCAN single point with half a core hole, and its absorption at that density, in VASP, 2 runs (162 to 163 atoms): 1,806 to 2,027 s each on 16 vCPUs (AMD EPYC, Intel Xeon).", "LAK single point with a core hole, and its absorption at that density, in VASP, 2 runs (162 to 163 atoms): 2,293 to 2,319 s each on 16 vCPUs (AMD EPYC, Intel Xeon).", "LAK ground state, with core levels and field gradients, in VASP, 2 runs (162 to 163 atoms): 573 to 962 s each on 16 vCPUs (AMD EPYC)."]}